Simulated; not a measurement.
{"material": "amorphous Mg₁O₀.₇₃N₀.₁₈ on monolayer WSe₂", "family": "amorphous insulators on monolayer channels", "design": {"channel": "WSe2", "host": "Mg", "guest": null, "share": 0.3, "nitrogen": 0.2}, "what": "band alignment of amorphous Mg₁O₀.₇₃N₀.₁₈ and monolayer WSe₂, as the mean of 16 stacks", "method": "A stack is periodic, with one perfect trigonal prismatic sheet of 12 formula units between the two faces of a film of the insulator. The film was melted and quenched alone by the learned potential PET-MAD, with every mass set to 25 u, and four hydrogens on each face, which extra anions balance (two H₂O in an oxide). Restraints kept it within 21 Å, the anions apart, and each hydrogen on an anion near its face. That potential, with D3's dispersion, laid the sheet on the film and set the stack's height. Then r²SCAN+rVV10 relaxed its atoms for up to about eight steps at Γ, and r²SCAN at one other k-point lined up the sheet and the film's middle by the potentials at their atoms. The insulator's edges are medians over 6 cells of the glass alone, which PET-MAD quenched and r²SCAN relaxed. They are from PBE0 with 1/ε∞ of exact exchange, in one snapshot of PET-MAD's zero-point and 300 K vibrations. The sheet is cut from the 2H crystal, as r²SCAN+rVV10 relaxes that. Its edges are the free sheet's in HSE06, each moved as spin–orbit coupling moves r²SCAN's. The code is our DFT code, but for the crystal, the spin–orbit shifts and the glass's ε∞, which are VASP's. The optical permittivity is from r²SCAN in VASP.", "check_against_measurements": {"summary": "This method failed its check, against 20 barriers for holes by photoemission on MoS₂ and WS₂ of one or more layers. A change of insulator was 1.31 eV off (root mean square), where 0.5 was allowed and predicting no change gives 1.28. The values were 1.0 eV off, and the worst, one each of TiO₂ and ZnO, 2.5 eV. Three changes of channel on silica were 0.95 eV off, against 0.57. Six conduction edges by internal photoemission were from 0.4 eV too low to 1.4 eV too high. These figures are from before hydrogen was tethered to the anions in the melt. The channel's gap, which the barrier for electrons subtracts, is unchecked, as are the density, the permittivity and the bonds.", "properties": {}}, "caveats": ["The barriers rest on the dipoles of the film's faces, which the potential and the assumed amount of hydrogen set, and the standard errors leave that out. The potential feels no long-range field, and nothing keeps a film unpolarised. So a stack's barriers are for the film's middle, between faces whose own can differ by 2 eV. An insulator that is grown on a sheet may meet it quite differently, and its screening of the sheet's gap isn't included.", "A stack has a gap if r²SCAN gives it over 0.3 eV at its one k-point. The others are averaged in, and the mean is unsound if they are the majority.", "By our own rule, a cell is partly crystallised if its cations' strongest Bragg peak is over half a perfect crystal's. Glassy ones have 0.15 to 0.4 of it, and some lie between.", "The hybrid's gaps of these glasses can miss those of real films by about 2 eV either way. Silica's is 9.9 eV against a measured 8.9 (Afanas'ev and Stesmans, 2000).", "The quick quench leaves defects in some films, such as molecules of water, or silicon with under four anions."], "percent_of_stacks_with_a_gap": 93.75, "channel_gap_ev": 1.763, "values": {"electron_barrier_ev": 1.751, "hole_barrier_ev": 0.305, "insulator_gap_ev": 3.818, "density_g_cm3": 2.819, "optical_permittivity": 3.378}, "standard_errors_of_sampling": {"electron_barrier_ev": 0.105, "hole_barrier_ev": 0.097, "insulator_gap_ev": 0.125, "density_g_cm3": 0.031, "optical_permittivity": 0.01}, "standard_deviation_between_stacks_ev": 0.306, "with_the_glass_edges_from": {"r2scan": {"electron_barrier_ev": 1.327, "hole_barrier_ev": -0.888}, "hse06": {"electron_barrier_ev": 1.402, "hole_barrier_ev": -0.24}, "dielectric_dependent_pbe0_at_rest": {"electron_barrier_ev": 1.853, "hole_barrier_ev": 0.398}}, "partly_crystallised_but_counted_with_the_rest": {"stacks": "0 of 16", "cells_of_the_glass": "0 of 6"}, "estimate_for_four_sheets": {"how": "No such stack was calculated. Four free sheets' edges are placed by the potentials at their outermost sheet's atoms, in the monolayer's line-up. They are from a 6×6 k-mesh, which can widen the gap by about 0.1 eV.", "electron_barrier_ev": 1.867, "hole_barrier_ev": 0.362, "channel_gap_ev": 1.59}, "definitions": "The barrier for holes is the channel's valence edge less the insulator's, and that for electrons is the insulator's conduction edge less the channel's. By our own rule, the glass's valence edge passes over one filled level for every 20 anions, which in oxides usually puts it 0.2 to 0.7 eV under the highest, and with nitrogen can put it further. Its conduction edge passes over up to as many empty levels that are spread over fewer than ten atoms.", "run_times": ["r²SCAN and HSE06 on the channel in our DFT code, 2 runs (3 to 12 atoms): 24 to 45 s each on 16 vCPUs (AMD EPYC, Intel Xeon).", "melt, quench and vibrations of the glass with PET-MAD, 6 runs (136 atoms): 2,658 to 3,147 s each on 4 vCPUs (AMD EPYC).", "r²SCAN relaxation of the glass in our DFT code, 6 runs (136 atoms): 67 to 724 s each on 16 vCPUs (AMD EPYC, Intel Xeon).", "levels of the glass in our DFT code, once with HSE06 and twice with dielectric-dependent PBE0, 6 runs (136 atoms): 313 to 885 s each on 16 vCPUs (AMD EPYC, Intel Xeon).", "melt and quench of the film with PET-MAD, 16 runs (172 atoms): 2,345 to 2,972 s each on 4 vCPUs (AMD EPYC).", "relaxation of the sheet on the film with PET-MAD and D3, 16 runs (208 atoms): 515 to 872 s each on 4 vCPUs (AMD EPYC).", "r²SCAN+rVV10 relaxation of the stack in our DFT code, 16 runs (208 atoms): 94 to 367 s each on 16 vCPUs (AMD EPYC, Intel Xeon)."]}